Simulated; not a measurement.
{"material": "amorphous Si₉₁Mg₉ oxynitride with 41% N", "family": "silicate glasses and oxynitrides", "design": {"base": "Si", "second": "Mg", "second_percent": 9, "third": null, "third_percent": 0, "fourth": null, "fourth_percent": 0, "nitrogen": 41}, "nominal_atomic_percent": {"Mg": 3.48, "N": 25.14, "O": 36.18, "Si": 35.2}, "method": "The learned potential PET-MAD-S 1.6 cooled 6 melts of about 100 atoms (starting temperature 3800 to 4200 K) at 84 to 92 K/ps, with its pressure corrected to DFT's, to 45% of their starting temperature, and then to 300 K in a few ps. r²SCAN+rVV10 then relaxed each glass's atoms and volume at 0 K. Springs kept the hot anions from pairing. So fast a quench leaves more disorder than a real glass has, and the composition may really crystallise or unmix. VASP then calculated the cells in r²SCAN+rVV10 at one k-point, without spin. A cell counts as relaxed if no force is over 0.15 eV/Å. A learned potential proposes how the ions follow a strain or a field, and directions in which it slides are pinned. That can leave one cell's modulus a fifth too high. The moduli are Voigt's averages, an upper bound. Neighbours are counted within 1.32 times the cation's usual distance to its three nearest anions, and their means are over the cations. The mean bond length averages each kind of bond's median. The formation energy is from the elements' crystals and molecules, whose runs had their own cutoff and k-meshes, with no correction. The electrons' responses are plain r²SCAN's. The spectrum is of independent electrons on a finer mesh, with the empty bands raised by HSE06's shift. Tauc's line is fitted where α is 30,000 to 200,000 per cm, and no gap is given where it ends well below the cells' lowest transitions. The index is at 633 nm, from ε∞ in a finite field, with that spectrum's dispersion.", "check_against_measurements": {"summary": "Against measurements on dense films and bulk glasses of oxides and oxynitrides, this method's mean error, and its root-mean-square error in a change, were: density 1% low and 5% (45 cases); Young's modulus 18% low and 21% (29 cases); index 1% high and 3% (34 cases); dielectric constant κ 3% low and 37% (76 cases); Tauc gap 13% low and 23% (31 cases, and 1 with no value). Over amorphous materials of all sorts, they were 1% high and 2% for 50 bond lengths, and 1% high and 13% for 53 coordination numbers. No formation energy or thermal conductivity was compared.", "properties": {"density": {"bar": "met", "least_change_taken_as_resolved": "12%"}, "Young's modulus": {"bar": "missed, with an error in a change of 21% (23% among films), against a bar of 11% and 64% for predicting no change", "least_change_taken_as_resolved": "26%"}, "refractive index": {"bar": "missed, with an error in a change of 4.1% among films, against a bar of 3.5% and 19% for predicting no change", "least_change_taken_as_resolved": "7%"}, "dielectric constant κ": {"bar": "missed, with an error in a change of 37% (45% among films), against a bar of 15% and 90% for predicting no change", "least_change_taken_as_resolved": "45%"}, "Tauc gap": {"bar": "missed, with an error in a change of 23%, against a bar of 9% and 39% for predicting no change", "least_change_taken_as_resolved": "26%"}, "mean bond length": {"bar": "missed, with an error in a change of 2.7% among films, against a bar of 2% and 22% for predicting no change", "least_change_taken_as_resolved": "4%"}, "mean coordination number": {"bar": "missed, with an error in a change of 13% (15% among films), against a bar of 10% and 69% for predicting no change", "least_change_taken_as_resolved": "17%"}}}, "density_g_per_cm3": {"mean": 2.718, "standard_error": 0.059, "cells": 6}, "youngs_modulus_gpa": {"mean": 140.068, "standard_error": 8.018, "cells": 6}, "refractive_index": {"mean": 1.751, "standard_error": 0.011, "cells": 4}, "static_dielectric_constant": {"mean": 6.932, "standard_error": 0.22, "cells": 4}, "tauc_gap_ev": {"mean": 5.099, "standard_error": 0.191, "cells": 4}, "mean_coordination": {"mean": 4.061, "standard_error": 0.031, "cells": 6}, "mean_bond_length_angstrom": {"mean": 1.73, "standard_error": 0.008, "cells": 6}, "formation_energy_ev_per_atom": {"mean": -2.095, "standard_error": 0.007, "cells": 6}, "reuss_lower_bound_on_youngs_modulus_gpa": 131.455, "neighbours": {"Mg": {"N": {"number": 2.048, "median_distance_angstrom": 2.136}, "O": {"number": 2.667, "median_distance_angstrom": 2.158}}, "N": {"Mg": {"number": 0.287, "median_distance_angstrom": 2.136}, "Si": {"number": 2.76, "median_distance_angstrom": 1.731}}, "O": {"Mg": {"number": 0.259, "median_distance_angstrom": 2.158}, "Si": {"number": 1.968, "median_distance_angstrom": 1.633}}, "Si": {"N": {"number": 1.971, "median_distance_angstrom": 1.731}, "O": {"number": 2.024, "median_distance_angstrom": 1.633}}}, "spectrum": {"note": "Near and below the gap it includes the defect states that so fast a quench leaves.", "photon_energy_ev": [4.1, 4.6, 5.1, 5.6, 6.1, 6.6, 7.1, 7.6, 8.1], "epsilon_2": [0.008, 0.011, 0.035, 0.112, 0.23, 0.472, 0.731, 1.004, 1.472]}, "notes_on_the_results": {"remarks": ["HSE06's highest filled and lowest empty levels at Γ, which may be a defect's, lie 4.13, 4.70, 4.37, 4.12 eV apart in the cells. It puts the six levels on each side of the gap 0.95 eV further apart, on average, than r²SCAN does.", "Tauc's line is fitted to the cells' mean r²SCAN spectrum of independent electrons, raised by that much, where α is 30,000 to 200,000 cm⁻¹. α first reaches 10,000 cm⁻¹ at 5.35 eV and 100,000 cm⁻¹ at 6.90 eV.", "The cells' own indices are 1.751, 1.746, 1.780, 1.726, and those cells' mean density is 2.800 g/cm³."]}, "run_times": ["melt and quench on the learned potential PET-MAD-S 1.6 (with VASP's single points, to correct its pressure), 6 runs (96 to 103 atoms): 7,192 to 8,118 s each on 4 vCPUs (AMD EPYC).", "r²SCAN+rVV10 relaxation in VASP, 6 runs (96 to 103 atoms): 232 to 325 s each on 16 vCPUs (AMD EPYC, Intel Xeon).", "r²SCAN response to a field in VASP, 4 runs (96 to 103 atoms): 570 to 1,436 s each on 16 vCPUs (AMD EPYC, Intel Xeon).", "r²SCAN response to a field in VASP (again, by damped steps, as the Born charges had missed their sum rule) (103 atoms): 1,946 s on 16 vCPUs (AMD EPYC).", "r²SCAN+rVV10 force constants in VASP, 4 runs (96 to 103 atoms): 474 to 603 s each on 16 vCPUs (AMD EPYC).", "r²SCAN+rVV10 elastic constants in VASP, 6 runs (96 to 103 atoms): 573 to 889 s each on 16 vCPUs (AMD EPYC, Intel Xeon).", "HSE06 levels in VASP, 4 runs (96 to 103 atoms): 92 to 165 s each on 16 vCPUs (AMD EPYC, Intel Xeon).", "r²SCAN optical spectrum in VASP, 4 runs (96 to 103 atoms): 369 to 601 s each on 16 vCPUs (AMD EPYC, Intel Xeon)."]}